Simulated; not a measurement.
{"formula": "BaHf(BO3)2", "space_group": "R-3", "property": "spin–orbit splittings at the band edges", "method": {"name": "r²SCAN with spin–orbit coupling", "program": "dft", "known_error": "In our tests on 11 semiconductors with no atom heavier than tellurium, r²SCAN's split-off energies were typically 5% under the measured ones (in Carrier and Wei, arXiv:cond-mat/0403409), while its gaps are usually too narrow, and its spin splittings have had only one test against measurement (Sakano et al., arXiv:1205.3005)."}, "notes": ["The bands, and so the gap, were made self-consistent with spin–orbit coupling, with no atom moved.", "The crystal has an inversion, which with time reversal keeps every level twofold, so no band's spins are split.", "Coordinates of k are in the reciprocal axes of the conventional cell.", "The remaining notes are on the crystal's structure and ground state.", "The gap in r²SCAN is typically 20 to 30% too narrow, by our tests."], "values": {"r²SCAN_gap_without_the_coupling_eV": 5.42, "r²SCAN_gap_with_the_coupling_eV": 5.4, "valence_top_at": "zone-boundary point k = (0, 0, 1.5)", "conduction_bottom_at": "zone-boundary point k = (0, 0, 1.5)", "valence_spin_splitting_meV": 0, "valence_spin_splitting_coefficient_α_eV_Å": 0, "conduction_spin_splitting_meV": 0, "conduction_spin_splitting_coefficient_α_eV_Å": 0}, "structure": {"cell": {"a": 5.163, "c": 16.93}, "sites": [["Ba", "3a", 0, 0, 0], ["Hf", "3b", 0, 0, 0.5], ["B", "6c", 0, 0, 0.2377], ["O", "18f", 0.0333, 0.4618, 0.9061]], "relaxed_in": "r²SCAN", "starting_structure": "a calculated one from the Alexandria database"}, "ground_state": {"method": "r²SCAN", "program": "dft", "energy_above_hull_meV_per_atom": 0, "magnetic_order": "none"}, "notes_on_the_results": {"notes": ["Without the coupling, neither edge is a threefold level that lies clear of the other bands, so no split-off energy is given."]}, "run_times": {"this_property": ["r²SCAN+SOC single point with band energies (10 atoms, 81 k-points, with a search for the band edges over many further k-points): 11 s on 16 vCPUs (AMD EPYC)."]}}